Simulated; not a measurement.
{"formula": "Mn3NpO6F2", "space_group": "C2/m", "property": "orbital make-up of the electronic states", "method": {"name": "r²SCAN+U (U = 1.7 eV on Mn and 1 eV on Np), with Löwdin's projections of the states", "program": "dft", "known_error": "We haven't tested it with a U on an f shell, and without a U another choice of orbitals often changes a share by 10 to 60% of itself, and typically moves a centre by 0.1 eV, or by 0.3 for an early metal's d and 0.7 for a metal's p."}, "notes": ["The DFT code projects the states on free atoms' orbitals, made orthogonal by Löwdin's method, and our own script averages over energy, so counts and shares are approximate.", "A shell's centre is the mean energy of the middle 80% of its filled states, over all its element's atoms, and its marks are the means around their 10% and 90% points. Its count includes its share of the bonds, so a formally empty shell has one too.", "What a shell has below the lowest energy that is counted, as in the 2s bands of N, O and F, is left out, so its count can be short.", "Energies are from the valence-band top, and states are counted down to −12 eV. A shell may have gaps between its marks, so its centre is a mean and needn't be a level. Weight in a distant band can pull a mark far out, and the centre too.", "The U lowers the filled states of the shell that it acts on and raises the empty ones, so these figures depend on its size.", "In reality the 5f states of Np are much changed by spin–orbit coupling and by correlation, which are left out, so their figures are only a rough guide.", "The shares of the highest filled and the lowest empty state are means over any states that are degenerate with them. Those within 0.3 eV can differ, since a flatter band nearby can outweigh that state.", "The rest of the states lies in shells that aren't named, such as most elements' outer s, or in no orbital, as between the atoms. Most metals' empty p shells aren't projected on, so their neighbours' counts and shares take in part of that weight.", "The d shell of Np is wide enough to take in part of the neighbours' states, so its weight in the filled states can be too high.", "The remaining notes are on the crystal's structure and ground state.", "The ground state's moments on neptunium are the spins alone, without the orbital moments that spin–orbit coupling brings. The real moments on neptunium, and their order, may be quite different, or they may vanish.", "In our tests on oxides, the gap in r²SCAN with a U missed measured ones by 0.5 eV on average, and was about as often too wide as too narrow.", "r²SCAN+U can choose the wrong magnetic order, or give one to a crystal that really has none."], "caution": "The crystal's structure or ground state is in some doubt; see the notes after the results.", "values": {"filled_shells": {"Mn 3d": {"electrons_per_atom": 4.9, "centre_eV": -3.63, "lower_mark_eV": -6.1, "upper_mark_eV": -1.2}, "Np 6d": {"electrons_per_atom": 1.6, "centre_eV": -4.99, "lower_mark_eV": -6.5, "upper_mark_eV": -2.8}, "Np 5f": {"electrons_per_atom": 3.6, "centre_eV": -2.64, "lower_mark_eV": -4.7, "upper_mark_eV": -1.3}, "O 2p": {"electrons_per_atom": 4.7, "centre_eV": -3.9, "lower_mark_eV": -5.9, "upper_mark_eV": -1.9}, "F 2p": {"electrons_per_atom": 5.7, "centre_eV": -4.45, "lower_mark_eV": -6.1, "upper_mark_eV": -2.4}}, "shares_within_0.3_eV_of_the_valence_band_top_percent": {"Mn 3d": 46, "O 2p": 35, "Np 5f": 8, "F 2p": 5, "Np 6d": 1, "the rest": 5}, "shares_within_0.3_eV_of_the_conduction_band_bottom_percent": {"Np 5f": 50, "O 2p": 24, "Mn 3d": 22, "the rest": 3}, "shares_of_the_highest_filled_state_percent": {"Mn 3d": 39, "O 2p": 38, "Np 5f": 14, "F 2p": 4, "the rest": 6}, "shares_of_the_lowest_empty_state_percent": {"Np 5f": 50, "Mn 3d": 25, "O 2p": 21, "the rest": 4}, "other_spins_edge_below_the_valence_band_top_eV": 1.69, "other_spins_edge_above_the_conduction_band_bottom_eV": 0.6, "top_and_bottom_have_opposite_spins": false}, "structure": {"cell": {"a": 10.635, "b": 6.139, "c": 4.554, "beta": 94.79}, "sites": [["Mn", "2a", 0, 0, 0], ["Mn", "4f", 0.25, 0.25, 0.5], ["Np", "2d", 0, 0.5, 0.5], ["O", "4i", 0.3116, 0, 0.2998], ["O", "8j", 0.0852, 0.2577, 0.2766], ["F", "4i", 0.164, 0, 0.7595]], "relaxed_in": "r²SCAN+U (U = 1.7 eV on Mn and 1 eV on Np)", "starting_structure": "a calculated one from the Alexandria database"}, "ground_state": {"method": "r²SCAN+U", "program": "dft", "energy_above_hull_meV_per_atom": 98, "magnetic_order": "ferromagnetic"}, "notes_on_the_results": {"notes": ["The remaining notes are on the crystal's structure and ground state.", "The gap depends on the magnetic order: on the k-points of the final runs in r²SCAN+U, an order with opposed spins at +7.2 meV per Mn or Np atom has a gap about 0.4 eV wider than the given order's.", "The electrons with a U may settle in several states, and this is the lowest that a search found in this cell."]}, "run_times": {"this_property": ["r²SCAN+U single point with density of states (12 atoms, 252 k-points, 1,452-point k-mesh for the density of states, spin-polarised): 84 s on 16 vCPUs (Intel Xeon)."]}}